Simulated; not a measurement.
{"formula": "Ca2Au4SnGe3", "space_group": "P-4m2", "property": "Bader charges", "method": {"name": "r²SCAN, with Bader's analysis of the density", "program": "our DFT code", "known_error": "In our tests on over 100 crystals, our DFT code's and VASP's mean charges of an element differed by 0.01 e in the median, and by about 0.3 e at most, in perchlorates, where our DFT code's match a calculation with all the electrons."}, "notes": ["Sites are numbered by element in the order of the structure's list, and are given only where an element's atoms differ by 0.05 e or more.", "A Bader charge is not an oxidation state: in a salt it's usually smaller, and in an alloy it also counts how the atoms share the space.", "Our own script averages the atoms' charges, and gives any maximum of the density on a bond between two like atoms of a non-metal or metalloid to those atoms.", "Electrons between the atoms, as in an electride, count as an atom's unless the density has a maximum there.", "The values leave out spin–orbit coupling."], "values": {"mean_charges_e": {"Ca": 1.47, "Au": -0.9, "Sn": 0.44, "Ge": 0.07}, "charges_of_unlike_sites_e": {"Au1": -0.71, "Au2": -0.71, "Au3": -1.09, "Ge1": 0.02, "Ge2": 0.09}, "mean_basin_volumes_Å3": {"Ca": 14.7, "Au": 25.9, "Sn": 22.6, "Ge": 19.4}}, "structure": {"cell": {"a": 4.387, "c": 11.122}, "sites": [["Ca", "2g", 0, 0.5, 0.2297], ["Au", "1a", 0, 0, 0], ["Au", "1b", 0.5, 0.5, 0], ["Au", "2g", 0, 0.5, 0.6492], ["Sn", "1c", 0.5, 0.5, 0.5], ["Ge", "1d", 0, 0, 0.5], ["Ge", "2g", 0, 0.5, 0.8709]], "relaxed_in": "r²SCAN", "starting_structure": "a calculated one from the Alexandria database"}, "ground_state": {"method": "r²SCAN", "program": "our DFT code", "energy_above_hull_meV_per_atom": 48, "magnetic_order": "none"}, "run_times": {"this_property": ["Our DFT code, r²SCAN single point with Bader charges (10 atoms, 384 k-points): 33 s on 4 vCPUs (AMD EPYC)."]}}